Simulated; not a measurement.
{"formula": "C4H6N7NaO2", "space_group": "P2_1/c", "property": "point defect", "of": {"defect": "N vacancy", "site": ["N", "4e", 0.1846, 0.5544, 0.8092]}, "method": {"name": "r²SCAN+rVV10 supercell at one k-point, searched from several starting structures in PBEsol, corrected for its size, and set against HSE06's band edges", "program": "VASP 6.6.1, with our DFT code for the band edges and the permittivity, and pydefect 0.10.1 for the correction", "known_error": "Seven anion vacancies' levels were 0.6 eV from measured ones on average; formation energies were 0.5 eV off for Schottky and Frenkel pairs, nearly all in halides, and a like calculation of neutral oxygen vacancies was 0.8 eV off."}, "notes": ["The remaining notes are on the crystal's structure and ground state.", "The gap in r²SCAN+rVV10 is typically 20 to 30% too narrow, by our tests."], "caution": "Some of these results are doubtful; see the notes after them.", "values": {"stable_charges": null, "transition_levels": null, "formation_energy_with_fermi_level_at_valence_band_top_eV": null, "formation_energy_with_fermi_level_in_mid_gap_eV": null}, "structure": {"cell": {"a": 7.972, "b": 6.94, "c": 14.892, "beta": 114.51}, "sites": [["Na", "4e", 0.1019, 0.2459, 0.0211], ["C", "4e", 0.2726, 0.1119, 0.87], ["C", "4e", 0.3309, 0.6735, 0.9516], ["C", "4e", 0.3659, 0.0028, 0.7351], ["C", "4e", 0.4754, 0.7356, 0.5356], ["O", "4e", 0.1113, 0.9475, 0.1077], ["O", "4e", 0.3429, 0.1375, 0.6618], ["N", "4e", 0.074, 0.5557, 0.8543], ["N", "4e", 0.1619, 0.6301, 0.9447], ["N", "4e", 0.1846, 0.5544, 0.8092], ["N", "4e", 0.3512, 0.1991, 0.9567], ["N", "4e", 0.3477, 0.6283, 0.8686], ["N", "4e", 0.3915, 0.0951, 0.8283], ["N", "4e", 0.4458, 0.6742, 0.6121], ["H", "4e", 0.1357, 0.5369, 0.6776], ["H", "4e", 0.1328, 0.0606, 0.8349], ["H", "4e", 0.2283, 0.6045, 0.6104], ["H", "4e", 0.2429, 0.5859, 0.2145], ["H", "4e", 0.4584, 0.1389, 0.6507], ["H", "4e", 0.4874, 0.5866, 0.2509]], "relaxed_in": "r²SCAN+rVV10", "starting_structure": "a measured one from the Crystallography Open Database"}, "ground_state": {"method": "r²SCAN+rVV10", "program": "our DFT code", "energy_above_hull_meV_per_atom": 222, "magnetic_order": "none"}, "notes_on_the_results": {"notes": ["Charges from +3 to −1 were calculated, in a supercell of 160 atoms whose images lie 10.6 Å apart. There, at one mean-value k-point, away from Γ, VASP relaxed 17 defect structures with PBEsol, and then, with r²SCAN+rVV10, the best at each charge that the defect held. A relaxation stops, often at its first step in the second functional, once it is predicted to gain under 4 meV more in the first or 8 meV in the second, and that gain is counted. One that runs out of steps may have up to 50 meV left. The size correction (after Kumagai and Oba) uses a static permittivity of 3.9 to 5.0 by axis. Of three sites it is on the one that is lowest at a charge of +1, by 0.10 and 0.34 eV in PBEsol. Its other charges were started only there, and on another site its levels may differ. Of the seven sites that N has, only three were calculated.", "The band edges are HSE06's, by our DFT code, 5.0 eV apart. Aligned by the mean electrostatic potential, HSE06's valence-band top lies 0.41 eV below r²SCAN+rVV10's, and its conduction-band bottom 0.49 eV above r²SCAN+rVV10's, whose gap is 4.13 eV with the supercell's settings. Unless it is said below, a deep level stays put while those edges move, so its depth changes by that edge's shift.", "The defect's levels aren't settled, since at a charge of +2 and 0 a run didn't finish or didn't settle.", "The study goes on without counting those runs of the defect, so none of the numbers below is settled. That leaves no calculated state at a charge of +2, though one there may be stable. It may lie far lower, so any formation energy below may be far too high, and any charge beyond those that were calculated is a guess. As the Fermi level rises through the gap, the defect's charge goes from +1 to 0, then −1. (+1/0) lies 0.93 eV above the valence-band top and 4.10 eV below the conduction-band bottom. (0/−1) lies 3.28 eV above the valence-band top and 1.75 eV below the conduction-band bottom.", "At a charge of +1, its 2 nearest N (at first 1.32 Å away) move by 0.1 to 0.5 Å inwards, and two N have formed a bond of 1.53 Å. At a charge of 0, with one unpaired electron and 62% of the atoms' spin on one N and one C, its 2 nearest N (at first 1.32 Å away) move by up to 0.8 Å inwards, and two N have formed a bond of 1.39 Å. At a charge of −1, one N atom nearby moves 1.1 Å, into the empty site (so that the vacancy is then on that atom's site), and then has 2 N at 1.40 Å.", "Formation energy, not settled: 2.90 eV with the Fermi level in mid-gap (1.97 eV at the valence-band top and 1.15 eV at the conduction-band bottom), with a chemical potential, counted from the element at 0 K, of 0.00 eV for N, in equilibrium with elemental C and solid C₃H₆N₆. By these energies the crystal can't form from H₂, N₂ and O₂ at 1000 K and 1 bar (−0.71 eV for H, −1.03 eV for N and −1.10 eV for O), so, of the growths that its competing phases allow, the one that needs the least of those gases is taken, whether or not it is the best. These energies put the crystal 218 meV per atom above its competing phases of other formulas, so it is taken as level with them, which narrows the chemical potentials' range or fixes them.", "At a charge of −1 the defect can capture a hole from the valence-band top, which frees 3.28 eV. Its luminescence isn't settled, since its levels aren't, so these numbers are only for information. The atoms then move, by 2.5 amu^½ Å in mass-weighted distance, and give 0.72 eV to phonons, so the emission peaks at 2.56 eV. Of that relaxation, 0.22 eV is the correction for the cell's size, mostly for the ions' polarisation beyond it. The motion and its forces are only those within the cell. By the forces that set off that motion, the phonons' mean energy is 126 meV, and so the Huang–Rhys factor is 5.7. That makes the band 0.71 eV wide at half its height in the cold, and 0.71 eV at 300 K. The two states' parabolas cross 2.3 eV up, which is the classical barrier to capture without light. Any error in HSE06's gap passes into these energies.", "At a charge of +2 and 0 at least one starting structure didn't settle, or rearranged the whole cell, and is left out.", "At a charge of −1 the vacancy has moved from the site that is named to a neighbouring one, which may be of another kind. Only the nearest neighbours are listed, so longer bonds may be left out."]}, "run_times": {"this_property": ["Our DFT code, r²SCAN single point, 2 runs (80 atoms): 11 s (18 k-points) and 20 s (60 k-points) on 16 vCPUs (AMD EPYC).", "Our DFT code, r²SCAN single point with band energies, 7 runs (80 atoms): from 12 s (18 k-points, bands at 10 k-points) to 35 s (18 k-points, bands at 67 k-points) on 16 vCPUs (AMD EPYC), summing to 2.5 min.", "Our DFT code, HSE06 single point with band energies (80 atoms, 8 k-points, bands at 3 k-points): 3.2 min on 32 vCPUs (AMD EPYC).", "Our DFT code, r²SCAN DFPT Γ-point phonons, permittivity and Born charges with their ground state (80 atoms, 18 k-points, further k-points of its own for the field's response): 5.9 min on 16 vCPUs (AMD EPYC).", "pydefect, finite-size charge corrections, 16 runs: 2 to 4 s each on 4 vCPUs, summing to 44 s.", "Its runs, timed or not, include those on the perfect crystal, and any on an element, but not those behind its hull of competing phases."]}}